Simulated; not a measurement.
{"formula": "YNi4Ga8", "space_group": "I4/mmm", "property": "plasma frequency and Fermi velocity", "method": {"name": "r²SCAN", "program": "The DFT code and BoltzTraP2 26.3.1", "known_error": "In our tests on 28 metals, its plasma frequencies missed the measured ones by 13% in the median and were mostly too high, most of all in the magnets Fe and FeSn, at 1.7 and 2.6 times the measured."}, "notes": ["BoltzTraP2 interpolated the bands from 120 irreducible k-points. The sums over the Fermi surface are at 300 K, without spin–orbit coupling. The plasma frequency is Drude's, unscreened. All electrons are taken to have one mean free path λ, which isn't calculated. Correlations that make electrons heavier are left out."], "structure": {"cell": {"a": 8.48, "c": 5.127}, "sites": [["Y", "2a", 0, 0, 0], ["Ni", "8f", 0.25, 0.25, 0.25], ["Ga", "8i", 0.343, 0, 0], ["Ga", "8j", 0.2767, 0.5, 0]], "relaxed_in": "r²SCAN", "starting_structure": "a calculated one from the Alexandria database"}, "values": {"plasma_frequency_eV": 4.45, "rms_fermi_velocity_1e5_m_per_s": 5.8, "resistivity_times_mean_free_path_1e-16_ohm_m2": 15.9, "lowest_plasma_frequency_eV": 4.18, "highest_plasma_frequency_eV": 4.57, "resistivity_times_mean_free_path_along_best_axis_1e-16_ohm_m2": 15.5, "resistivity_times_mean_free_path_along_worst_axis_1e-16_ohm_m2": 16.8}, "ground_state": {"method": "r²SCAN", "program": "dft", "energy_above_hull_meV_per_atom": 63, "magnetic_order": "none"}, "notes_on_the_results": {"notes": ["The plasma frequency is 4.57 eV in the ab plane and 4.18 along c, with a root mean square of 4.45. On their own k-mesh, these sums have 0.32 states per eV and atom at the Fermi level.", "The resistivity times λ is 15.5 × 10⁻¹⁶ Ω m² in the ab plane and 16.8 along c, with a harmonic mean of 15.9."]}, "run_times": {"this_property": ["r²SCAN single point with band energies (13 atoms, 256 k-points, bands at 51 k-points): 39 s on 4 vCPUs (Intel Xeon).", "r²SCAN single point with band energies, 2 runs (13 atoms, 256 k-points): 18 s (bands at 120 k-points) and 19 s (bands at 320 k-points) on 16 vCPUs.", "BoltzTraP2, band interpolation and Boltzmann transport, 2 runs (13 atoms, 6 bands): 6 s (51 irreducible k-points) and 8 s (120 irreducible k-points) on 4 vCPUs (AMD EPYC).", "Together these used 13 vCPU-minutes."]}}